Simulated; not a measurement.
{"formula": "SrZnGe", "space_group": "P-6m2", "property": "band gap", "method": {"name": "HSE06, without phonons or spin–orbit coupling", "program": "dft", "known_error": "In our tests HSE06 closed several narrow gaps, of up to 0.3 eV, and an optical one of 0.75 eV. A zero can also be false where the real crystal has a lower symmetry."}, "caution": "The crystal's structure or ground state is in some doubt; see the notes after the results.", "structure": {"cell": {"a": 4.288, "c": 4.646}, "sites": [["Sr", "1a", 0, 0, 0], ["Zn", "1d", "1/3", "2/3", 0.5], ["Ge", "1f", "2/3", "1/3", 0.5]], "relaxed_in": "r²SCAN", "starting_structure": "a calculated one from the Materials Project"}, "values": {"band_gap_eV": 0.0}, "ground_state": {"method": "r²SCAN", "program": "dft", "energy_above_hull_meV_per_atom": 30, "band_gap_eV": 0.0, "magnetic_order": "none"}, "notes_on_the_results": {"notes": ["The remaining notes are on the crystal's structure and ground state.", "The crystal lies 30 meV per atom above another structure of this formula, one built by analogy with a form of SrZnSi, in space group P6_3/mmc."]}, "run_times": {"this_property": ["HSE06 single point with band energies (3 atoms, 294 k-points, bands at 2 k-points): 30 s on 16 vCPUs (AMD EPYC)."]}}